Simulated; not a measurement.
{"formula": "Ce3CuS6", "space_group": "Cmc2_1", "property": "effective masses", "method": {"name": "r²SCAN without spin–orbit coupling or phonons, as the bare bands' conductivity masses, averaged over each edge's carriers at 300 K", "program": "The DFT code and BoltzTraP2 26.3.1"}, "notes": ["A carrier's mass is the harmonic mean over directions.", "The distance to the next band is the least at one k-point, among the states within 0.1 eV of the edge.", "The moments are held in their order, which a real crystal may have lost at 300 K. Another order, even of nearly the same energy, can halve or double a heavy mass.", "Values are capped at 50 mₑ. A heavier mass is only rough, and the interpolation's noise can make it far too light.", "Coordinates of k are in the reciprocal axes of the conventional cell.", "The remaining notes are on the crystal's structure and ground state.", "r²SCAN leaves the 4f electron of trivalent Ce at the Fermi level, which can make an insulator a metal. A partly filled 4f shell has several states in r²SCAN, and a calculation can end in one that is up to 0.1 eV per atom above the lowest.", "Beside the open 4f shell of trivalent Ce, Eu or Yb, the gap in r²SCAN usually opens at the 4f levels, and was 4 to 8 times too narrow in our tests on five oxides.", "r²SCAN can choose the wrong magnetic order, or give one to a crystal that really has none."], "caution": "Some of these results are doubtful; see the notes after them.", "values": {"electron_mass_mₑ": 25, "electron_masses_by_direction_mₑ": {"along a": 11, "along b": 42, "along c": "over 50"}, "electron_density_of_states_mass_mₑ": 20, "effective_density_of_conduction_states_at_300_K_per_cm3": 2.2e+21, "conduction_bottom_at": "zone-boundary point k = (0.5, 0.5, 0)", "distance_to_the_next_conduction_band_of_its_spin_eV": 0.08, "hole_mass_mₑ": "over 50", "hole_masses_by_direction_mₑ": {"along c": "over 50", "along a": "over 50", "along b": "over 50"}, "hole_density_of_states_mass_mₑ": 26, "effective_density_of_valence_states_at_300_K_per_cm3": 3.4e+21, "valence_top_at": "zone-boundary point k = (0, 1, 0)", "distance_to_the_next_valence_band_of_its_spin_eV": 0.34}, "structure": {"cell": {"a": 10.829, "b": 13.308, "c": 6.466}, "sites": [["Ce", "4a", 0, 0.1108, 0], ["Ce", "8b", 0.1775, 0.396, 0.0856], ["Cu", "4a", 0, 0.302, 0.6357], ["S", "4a", 0, 0.2753, 0.2794], ["S", "4a", 0, 0.4634, 0.7724], ["S", "8b", 0.1597, 0.0265, 0.2914], ["S", "8b", 0.1663, 0.2325, 0.8058]], "relaxed_in": "r²SCAN", "starting_structure": "a calculated one from the Alexandria database"}, "ground_state": {"method": "r²SCAN", "program": "dft", "energy_above_hull_meV_per_atom": 27, "magnetic_order": "antiferromagnetic", "kind_of_order_is_decided_in_this_method": false}, "notes_on_the_results": {"notes": ["The conduction band comes within 0.02 eV of its bottom at a point near k = (0.6, 0.07, 0) too.", "Electrons, whose edge lies at the zone-boundary point k = (0.5, 0.5, 0): 10.8 mₑ along a, 42.4 along b and 390 along c, with a harmonic mean of 25.3. Their band comes within 0.02 eV of that edge at a point near k = (0.6, 0.07, 0), where the gap counts as direct. Their density-of-states mass, with all bands and valleys, is 19.7 mₑ. At the edge's own wavevector, the next band of its spin lies 0.18 eV higher. Among the states within 0.1 eV of the edge, that vertical distance falls to about 0.08 eV.", "The valence band comes within 0.02 eV of its top at a point near k = (0.6, 0.07, 0) too.", "Holes, whose edge lies at the zone-boundary point k = (0, 1, 0): 1300 mₑ along c, 1600 along a and 2500 along b, with a harmonic mean of 1600. Their band comes within 0.02 eV of that edge at a point near k = (0.6, 0.07, 0), where the gap counts as direct. Their density-of-states mass, with all bands and valleys, is 26.3 mₑ. At the edge's own wavevector, the next band of its spin lies 0.42 eV lower. Among the states within 0.1 eV of the edge, that vertical distance falls to about 0.34 eV.", "HSE06 puts the conduction bottom near k = (0.5, 0.17, 0), so the electrons' masses may differ from these.", "HSE06 puts the valence top at Γ, so the holes' masses may differ from these.", "The gap of these bands, 0.17 eV, is well under HSE06's, 0.35, so their edges may be other states than the real ones, or have other shapes.", "The conduction band may be cerium's 4f, which r²SCAN misplaces.", "The remaining notes are on the crystal's structure and ground state.", "The magnetic order is undecided, since the lowest states are too close to rank with confidence."], "on_the_method": {"known_error": "We have no test on magnets or on bands as narrow as its electrons' and holes', whose masses depend strongly on the functional, and whose real carriers often hop as small polarons."}}, "run_times": {"this_property": ["r²SCAN single point with band energies, 5 runs (20 atoms, 90 k-points, spin-polarised): from 45 s (bands at 1 k-point) to 6.8 min (bands at 320 k-points) on 16 vCPUs, summing to 16 min.", "BoltzTraP2, band interpolation and Boltzmann transport (20 atoms, 36 bands, 211 irreducible k-points): 6 s on 4 vCPUs (AMD EPYC).", "Together these used 4.2 vCPU-hours."]}}